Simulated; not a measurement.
{"formula": "Au14GaGe", "space_group": "Amm2", "property": "plasma frequency and Fermi velocity", "method": {"name": "r²SCAN", "program": "The DFT code and BoltzTraP2 26.3.1", "known_error": "In our tests on 28 metals, its plasma frequencies missed the measured ones by 13% in the median and were mostly too high, most of all in the magnets Fe and FeSn, at 1.7 and 2.6 times the measured."}, "notes": ["BoltzTraP2 interpolated the bands from 6444 irreducible k-points. The sums over the Fermi surface are at 300 K, without spin–orbit coupling. The plasma frequency is Drude's, unscreened. All electrons are taken to have one mean free path λ, which isn't calculated. Correlations that make electrons heavier are left out."], "structure": {"cell": {"a": 9.463, "b": 5.885, "c": 10.051}, "sites": [["Au", "2a", 0, 0, 0.0007], ["Au", "2a", 0, 0, 0.5], ["Au", "4c", 0.2469, 0, 0.6683], ["Au", "4c", 0.2523, 0, 0.1669], ["Au", "4d", 0, 0.2482, 0.2522], ["Au", "4e", 0.5, 0.2486, 0.7434], ["Au", "8f", 0.2579, 0.2488, 0.9194], ["Ga", "2b", 0.5, 0, 0.9966], ["Ge", "2b", 0.5, 0, 0.4968]], "relaxed_in": "r²SCAN", "starting_structure": "a calculated one from the Alexandria database"}, "values": {"plasma_frequency_eV": 5.78, "rms_fermi_velocity_1e5_m_per_s": 9.09, "resistivity_times_mean_free_path_1e-16_ohm_m2": 14.1, "lowest_plasma_frequency_eV": 5.61, "highest_plasma_frequency_eV": 6.01, "resistivity_times_mean_free_path_along_best_axis_1e-16_ohm_m2": 12.8, "resistivity_times_mean_free_path_along_worst_axis_1e-16_ohm_m2": 15.2}, "ground_state": {"method": "r²SCAN", "program": "dft", "energy_above_hull_meV_per_atom": 58, "magnetic_order": "none"}, "notes_on_the_results": {"notes": ["The plasma frequency is 6.01 eV along b, 5.73 along a and 5.61 along c, with a root mean square of 5.78. On their own k-mesh, these sums have 0.27 states per eV and atom at the Fermi level.", "The resistivity times λ is 12.8 × 10⁻¹⁶ Ω m² along b, 14.6 along a and 15.2 along c, with a harmonic mean of 14.1."]}, "run_times": {"this_property": ["r²SCAN single point with band energies, 25 runs (16 atoms, 180 k-points): from 14 s (bands at 60 k-points) to 4.0 min (bands at 585 k-points) on 16 vCPUs, summing to 59 min.", "BoltzTraP2, band interpolation and Boltzmann transport, 5 runs (16 atoms, 6 bands): from 6 s (60 irreducible k-points) to 54 s (2,250 irreducible k-points) on 4 vCPUs (AMD EPYC), summing to 1.7 min.", "BoltzTraP2, band interpolation and Boltzmann transport (16 atoms, 6 bands, 6,444 irreducible k-points): 2.2 min on 32 vCPUs (Intel Xeon).", "Together these used 17 vCPU-hours."]}}